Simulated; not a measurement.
{"series": "Crystals in P6/mmm with 2+3 Pd and 1 X in the primitive cell: Hall coefficients", "what_changes": "the element X, and at times its site or the structure's type", "about": "These values are gathered from the members' own records, and the series may have further members that aren't given here. A pair of members is compared in the methods that have both. The methods disagree on it if two put it in opposite orders, each by more than any stated margin, and it's otherwise too close to tell if one is within that margin. Signs are counted likewise. A percentage is null where the mean size is within the margin. Agreement between methods doesn't show that they're right.", "quantities": [{"quantity": "the mean weak-field Hall coefficient at 295 K, for equal mean free paths, in 1e-10 m³/C", "methods_and_checks": ["Plane-wave PAW DFT, on perfect crystals at zero pressure, some of which may really be disordered, or stable only at another pressure or temperature. The main method is r²SCAN. Every method takes the main one's 0 K lattice. The transport is semiclassical, and the scattering isn't calculated: all states are assumed to have equal paths. The mean is a third of the Hall tensor's trace, and is negative for electrons. Our Hall coefficients missed their lab check, which was fixed beforehand for equal paths. In 15 nonmagnetic compounds at room temperature, two of them silicides and none an aluminide, the main method's differed from the measured ones by a median 59%, with one sign wrong, and 5 of 14 elements' signs were wrong too. For equal times the compounds' differed by 57%, with no sign wrong. With the phonons' own scattering they differed by 39%, with no sign wrong, in the 14 that gave a value. Most of the measurements are of films or were read off figures, and three doubtful ones were left out. Other studies of three of our worst misses, which we looked for only afterwards, differ from those used by up to tenfold and lie nearer to ours, so these figures may overstate our errors up to twofold."], "members": [{"member": "CaPd5 (P6/mmm)", "note": "In HSE06 the program warned of a possible lower state, with a gap or unpaired spins, though true metals can get that warning too. None was searched for. The mean Hall coefficient's sign depends on the scattering: r²SCAN's for equal paths is the opposite of that for equal times, and so may be wrong. In r²SCAN its bands' parts of the mean Hall coefficient for equal paths nearly cancel, so unequal scattering could change even its sign.", "r²SCAN": 0.343, "PBEsol": 0.288, "LAK": 0.458, "HSE06": 0.5, "r²SCAN with spin–orbit coupling": 0.385}, {"member": "SrPd5 (P6/mmm)", "note": "In HSE06 the program warned of a possible lower state, with a gap or unpaired spins, though true metals can get that warning too. None was searched for. The mean Hall coefficient's sign depends on the scattering: r²SCAN's for equal paths is the opposite of that for equal times, and so may be wrong. In r²SCAN its bands' parts of the mean Hall coefficient for equal paths nearly cancel, so unequal scattering could change even its sign.", "r²SCAN": 0.852, "PBEsol": 0.755, "LAK": 0.933, "HSE06": 0.973, "r²SCAN with spin–orbit coupling": 0.911}, {"member": "BaPd5 (P6/mmm)", "note": "In HSE06 the program warned of a possible lower state, with a gap or unpaired spins, though true metals can get that warning too. None was searched for. For a field along at least one axis, the Hall coefficient's sign depends on the scattering.", "r²SCAN": 1.65, "PBEsol": 1.57, "LAK": 1.5, "HSE06": 1.7, "r²SCAN with spin–orbit coupling": 1.73}, {"member": "LaPd5 (P6/mmm)", "note": "In HSE06 the program warned of a possible lower state, with a gap or unpaired spins, though true metals can get that warning too. None was searched for.", "r²SCAN": 2.68, "PBEsol": 1.95, "LAK": 2.03, "HSE06": 1.52, "r²SCAN with spin–orbit coupling": 2.6}], "agreement": {"margin": 0.05, "all methods": {"on_each_member's_sign": {"agree": 4, "disagree": 0}, "on_each_pair's_order": {"agree": 5, "disagree": 1}}, "PBEsol against r²SCAN": {"on_each_member's_sign": {"agree": 4, "disagree": 0}, "on_each_pair's_order": {"agree": 6, "disagree": 0}, "mean_difference": -0.241, "mean_absolute_difference_as_percent_of_the_mean_size": 17.4, "mean_absolute_difference_in_changes_between_members_as_percent_of_their_mean_size": 26.1}, "LAK against r²SCAN": {"on_each_member's_sign": {"agree": 4, "disagree": 0}, "on_each_pair's_order": {"agree": 6, "disagree": 0}, "mean_difference": -0.151, "mean_absolute_difference_as_percent_of_the_mean_size": 18.0, "mean_absolute_difference_in_changes_between_members_as_percent_of_their_mean_size": 32.3}, "HSE06 against r²SCAN": {"on_each_member's_sign": {"agree": 4, "disagree": 0}, "on_each_pair's_order": {"agree": 5, "disagree": 1}, "mean_difference": -0.208, "mean_absolute_difference_as_percent_of_the_mean_size": 26.9, "mean_absolute_difference_in_changes_between_members_as_percent_of_their_mean_size": 51.5}, "r²SCAN with spin–orbit coupling against r²SCAN": {"on_each_member's_sign": {"agree": 4, "disagree": 0}, "on_each_pair's_order": {"agree": 6, "disagree": 0}, "mean_difference": 0.0253, "mean_absolute_difference_as_percent_of_the_mean_size": 4.7, "mean_absolute_difference_in_changes_between_members_as_percent_of_their_mean_size": 6.4}}}, {"quantity": "the mean weak-field Hall coefficient at 295 K, for equal relaxation times, in 1e-10 m³/C", "methods_and_checks": ["Plane-wave PAW DFT, on perfect crystals at zero pressure, some of which may really be disordered, or stable only at another pressure or temperature. The main method is r²SCAN. Every method takes the main one's 0 K lattice. The transport is semiclassical, and the scattering isn't calculated: all states are assumed to have equal times. The mean is a third of the Hall tensor's trace, and is negative for electrons. Our Hall coefficients missed their lab check, which was fixed beforehand for equal paths. In 15 nonmagnetic compounds at room temperature, two of them silicides and none an aluminide, the main method's differed from the measured ones by a median 59%, with one sign wrong, and 5 of 14 elements' signs were wrong too. For equal times the compounds' differed by 57%, with no sign wrong. With the phonons' own scattering they differed by 39%, with no sign wrong, in the 14 that gave a value. Most of the measurements are of films or were read off figures, and three doubtful ones were left out. Other studies of three of our worst misses, which we looked for only afterwards, differ from those used by up to tenfold and lie nearer to ours, so these figures may overstate our errors up to twofold."], "members": [{"member": "CaPd5 (P6/mmm)", "note": "In HSE06 the program warned of a possible lower state, with a gap or unpaired spins, though true metals can get that warning too. None was searched for. The mean Hall coefficient's sign depends on the scattering: r²SCAN's for equal paths is the opposite of that for equal times, and so may be wrong. In r²SCAN its bands' parts of the mean Hall coefficient for equal paths nearly cancel, so unequal scattering could change even its sign.", "r²SCAN": -0.628, "PBEsol": -0.413, "LAK": -1.01, "HSE06": -1.01, "r²SCAN with spin–orbit coupling": -0.732}, {"member": "SrPd5 (P6/mmm)", "note": "In HSE06 the program warned of a possible lower state, with a gap or unpaired spins, though true metals can get that warning too. None was searched for. The mean Hall coefficient's sign depends on the scattering: r²SCAN's for equal paths is the opposite of that for equal times, and so may be wrong. In r²SCAN its bands' parts of the mean Hall coefficient for equal paths nearly cancel, so unequal scattering could change even its sign.", "r²SCAN": -0.434, "PBEsol": -0.221, "LAK": -0.935, "HSE06": -0.927, "r²SCAN with spin–orbit coupling": -0.543}, {"member": "BaPd5 (P6/mmm)", "note": "In HSE06 the program warned of a possible lower state, with a gap or unpaired spins, though true metals can get that warning too. None was searched for. For a field along at least one axis, the Hall coefficient's sign depends on the scattering.", "r²SCAN": -0.03, "PBEsol": 0.339, "LAK": -0.845, "HSE06": -0.772, "r²SCAN with spin–orbit coupling": -0.117}, {"member": "LaPd5 (P6/mmm)", "note": "In HSE06 the program warned of a possible lower state, with a gap or unpaired spins, though true metals can get that warning too. None was searched for.", "r²SCAN": 1.38, "PBEsol": 1.13, "LAK": 0.368, "HSE06": -0.369, "r²SCAN with spin–orbit coupling": 1.33}], "agreement": {"margin": 0.05, "all methods": {"on_each_member's_sign": {"agree": 2, "disagree": 2}, "on_each_pair's_order": {"agree": 6, "disagree": 0}}, "PBEsol against r²SCAN": {"on_each_member's_sign": {"agree": 3, "disagree": 0, "too_close_to_tell": 1}, "on_each_pair's_order": {"agree": 6, "disagree": 0}, "mean_difference": 0.137, "mean_absolute_difference_as_percent_of_the_mean_size": 42.4, "mean_absolute_difference_in_changes_between_members_as_percent_of_their_mean_size": 28.9}, "LAK against r²SCAN": {"on_each_member's_sign": {"agree": 3, "disagree": 0, "too_close_to_tell": 1}, "on_each_pair's_order": {"agree": 6, "disagree": 0}, "mean_difference": -0.677, "mean_absolute_difference_as_percent_of_the_mean_size": 109.6, "mean_absolute_difference_in_changes_between_members_as_percent_of_their_mean_size": 34.3}, "HSE06 against r²SCAN": {"on_each_member's_sign": {"agree": 2, "disagree": 1, "too_close_to_tell": 1}, "on_each_pair's_order": {"agree": 6, "disagree": 0}, "mean_difference": -0.842, "mean_absolute_difference_as_percent_of_the_mean_size": 136.2, "mean_absolute_difference_in_changes_between_members_as_percent_of_their_mean_size": 67.7}, "r²SCAN with spin–orbit coupling against r²SCAN": {"on_each_member's_sign": {"agree": 3, "disagree": 0, "too_close_to_tell": 1}, "on_each_pair's_order": {"agree": 6, "disagree": 0}, "mean_difference": -0.0875, "mean_absolute_difference_as_percent_of_the_mean_size": 14.2, "mean_absolute_difference_in_changes_between_members_as_percent_of_their_mean_size": 3.0}}}, {"quantity": "the transverse magnetoresistance at 295 K, in 10 T and for a path of 10 nm, in %", "methods_and_checks": ["Plane-wave PAW DFT, on perfect crystals at zero pressure, some of which may really be disordered, or stable only at another pressure or temperature. The main method is r²SCAN. Every method takes the main one's 0 K lattice. The transport is semiclassical, and the scattering isn't calculated: all states are assumed to have equal paths. It's a mean over three axes at right angles, and has no lab check."], "members": [{"member": "CaPd5 (P6/mmm)", "note": "In HSE06 the program warned of a possible lower state, with a gap or unpaired spins, though true metals can get that warning too. None was searched for.", "r²SCAN": 2.1, "PBEsol": 2.2, "LAK": 2.1, "HSE06": 2.0, "r²SCAN with spin–orbit coupling": 1.9}, {"member": "SrPd5 (P6/mmm)", "note": "In HSE06 the program warned of a possible lower state, with a gap or unpaired spins, though true metals can get that warning too. None was searched for.", "r²SCAN": 2.2, "PBEsol": 2.2, "LAK": 2.2, "HSE06": 2.3, "r²SCAN with spin–orbit coupling": 1.9}, {"member": "BaPd5 (P6/mmm)", "note": "In HSE06 the program warned of a possible lower state, with a gap or unpaired spins, though true metals can get that warning too. None was searched for.", "r²SCAN": 2.1, "PBEsol": 2.1, "LAK": 2.2, "HSE06": 2.1, "r²SCAN with spin–orbit coupling": 1.9}, {"member": "LaPd5 (P6/mmm)", "note": "In HSE06 the program warned of a possible lower state, with a gap or unpaired spins, though true metals can get that warning too. None was searched for.", "r²SCAN": 3.0, "PBEsol": 3.9, "LAK": 2.5, "HSE06": 2.5, "r²SCAN with spin–orbit coupling": 2.7}], "agreement": {"margin": 0.01, "all methods": {"on_each_member's_sign": {"agree": 4, "disagree": 0}, "on_each_pair's_order": {"agree": 3, "disagree": 1, "too_close_to_tell": 2}}, "PBEsol against r²SCAN": {"on_each_member's_sign": {"agree": 4, "disagree": 0}, "on_each_pair's_order": {"agree": 4, "disagree": 0, "too_close_to_tell": 2}, "mean_difference": 0.25, "mean_absolute_difference_as_percent_of_the_mean_size": 10.6, "mean_absolute_difference_in_changes_between_members_as_percent_of_their_mean_size": 100.0}, "LAK against r²SCAN": {"on_each_member's_sign": {"agree": 4, "disagree": 0}, "on_each_pair's_order": {"agree": 4, "disagree": 0, "too_close_to_tell": 2}, "mean_difference": -0.1, "mean_absolute_difference_as_percent_of_the_mean_size": 6.4, "mean_absolute_difference_in_changes_between_members_as_percent_of_their_mean_size": 64.3}, "HSE06 against r²SCAN": {"on_each_member's_sign": {"agree": 4, "disagree": 0}, "on_each_pair's_order": {"agree": 5, "disagree": 0, "too_close_to_tell": 1}, "mean_difference": -0.125, "mean_absolute_difference_as_percent_of_the_mean_size": 7.4, "mean_absolute_difference_in_changes_between_members_as_percent_of_their_mean_size": 67.9}, "r²SCAN with spin–orbit coupling against r²SCAN": {"on_each_member's_sign": {"agree": 4, "disagree": 0}, "on_each_pair's_order": {"agree": 3, "disagree": 0, "too_close_to_tell": 3}, "mean_difference": -0.25, "mean_absolute_difference_as_percent_of_the_mean_size": 10.6, "mean_absolute_difference_in_changes_between_members_as_percent_of_their_mean_size": 14.3}}}]}